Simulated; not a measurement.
{"formula": "Li2UF6", "space_group": "P-31m", "property": "effective masses", "method": {"name": "r²SCAN+U without spin–orbit coupling or phonons, as the bare bands' conductivity masses, averaged over each edge's carriers at 300 K", "program": "The DFT code and BoltzTraP2 26.3.1"}, "notes": ["A carrier's mass is the harmonic mean over directions.", "The distance to the next band is the least at one k-point, among the states within 0.1 eV of the edge.", "A density-of-states mass is that of one band with both spins which would hold as many carriers.", "The moments are held in their order, which a real crystal may have lost at 300 K. Another order, even of nearly the same energy, can halve or double a heavy mass.", "Values are capped at 50 mₑ. A heavier mass is only rough, and the interpolation's noise can make it far too light.", "These masses can depend strongly on the U, and with the same U two codes differed by a quarter in one of our tests. Real carriers in such a crystal may hop as small polarons, which are left out.", "In reality an actinide's 5f bands are much changed by spin–orbit coupling and by correlation, which are left out, so the figures for any edge that is made of them are only a rough guide.", "Coordinates of k are in the reciprocal axes of the conventional cell.", "The remaining notes are on the crystal's structure and ground state.", "The ground state's moments on uranium are the spins alone, without the orbital moments that spin–orbit coupling brings. The real moments on uranium, and their order, may be quite different, or they may vanish.", "In our tests on UO₂, CeO₂ and CeF₃, the gap in r²SCAN+U was about 1 to 3 eV too narrow (against the measured gaps in Chen and Kaltsoyannis, J. Phys. Chem. C 126, 11426, 2022; Lukens et al., Chemical Science, 2023; and Itoh et al., Journal of Luminescence, 2009).", "With spin–orbit coupling a gap in r²SCAN+U is usually too narrow, so it needn't be nearer the real one than the gap without.", "r²SCAN+U can choose the wrong magnetic order, or give one to a crystal that really has none."], "caution": "Some of these results are doubtful; see the notes after them.", "structure": {"cell": {"a": 5.029, "c": 4.955}, "sites": [["Li", "2c", "1/3", "2/3", 0], ["U", "1b", 0, 0, 0.5], ["F", "6k", 0.3471, 0, 0.2296]], "relaxed_in": "r²SCAN+U (U = 1 eV on uranium)", "starting_structure": "a calculated one from the Alexandria database"}, "values": {"electron_mass_mₑ": 46, "electron_masses_by_direction_mₑ": {"in the ab plane": "over 50", "along c": 31}, "electron_density_of_states_mass_mₑ": 31, "effective_density_of_conduction_states_at_300_K_per_cm3": 4.4e+21, "conduction_bottom_at": "near k = (0.47, −0.24, 0.28)", "distance_to_the_next_conduction_band_of_its_spin_eV": 0.0, "distance_to_the_conduction_bottom_of_the_other_spin_eV": 0.68, "hole_mass_mₑ": "over 50", "hole_masses_by_direction_mₑ": {"in the ab plane": "over 50", "along c": "over 50"}, "hole_density_of_states_mass_mₑ": 25, "effective_density_of_valence_states_at_300_K_per_cm3": 3.1e+21, "valence_top_at": "near k = (0.64, −0.32, 0.43)", "distance_to_the_next_valence_band_of_its_spin_eV": 0.07, "distance_to_the_valence_top_of_the_other_spin_eV": "over 3"}, "ground_state": {"method": "r²SCAN+U", "program": "dft", "energy_above_hull_meV_per_atom": 21, "magnetic_order": "ferromagnetic", "kind_of_order_is_decided_in_this_method": false}, "notes_on_the_results": {"notes": ["Electrons, whose edge lies at a point near k = (0.47, −0.24, 0.28): 60 mₑ in the ab plane and 31.4 along c, with a harmonic mean of 45.9. Their density-of-states mass, that of one band with both spins which would hold as many carriers as all their valleys do, is 31.5 mₑ. At the edge's own wavevector, the next band of its spin lies 0.05 eV higher. Among the states within 0.1 eV of the edge, that vertical distance falls to zero. The other spin's edge lies about 0.68 eV higher.", "Holes, whose edge lies at a point near k = (0.64, −0.32, 0.43): 120 mₑ in the ab plane and 86 along c, with a harmonic mean of 110. Their density-of-states mass, that of one band with both spins which would hold as many carriers as all their valleys do, is 25.0 mₑ. At the edge's own wavevector, the next band of its spin lies 0.23 eV lower. Among the states within 0.1 eV of the edge, that vertical distance falls to about 0.07 eV. The other spin's edge lies about 3.67 eV lower.", "The remaining notes are on the crystal's structure and ground state.", "The magnetic order is undecided, since the lowest states are too close to rank with confidence."], "on_the_method": {"known_error": "We have no test on magnets or on bands as narrow as its electrons' and holes', whose masses depend strongly on the functional and the U, and whose real carriers often hop as small polarons."}}, "run_times": {"this_property": ["r²SCAN+U single point with band energies, 3 runs (9 atoms, 8×8×8 k-mesh, spin-polarised): from 9 s (bands at 70 k-points) to 15 s (bands at 320 k-points) on 16 vCPUs (AMD EPYC), summing to 38 s.", "r²SCAN+U single point with band energies, 2 runs (9 atoms, 8×8×8 k-mesh, spin-polarised): 37 s (bands at 2 k-points) and 50 s (bands at 40 k-points) on 4 vCPUs (Intel Xeon).", "BoltzTraP2, band interpolation and Boltzmann transport (9 atoms, 6 bands, 70 irreducible k-points): 6 s on 4 vCPUs (Intel Xeon).", "Together these used 16 vCPU-minutes."]}}